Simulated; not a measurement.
{"formula": "BaPb2(BO3)2", "space_group": "P-3", "property": "spin–orbit splittings at the band edges", "method": {"name": "r²SCAN with spin–orbit coupling", "program": "dft", "known_error": "In our tests on 11 semiconductors with no atom heavier than tellurium, r²SCAN's split-off energies were typically 5% under the measured ones (in Carrier and Wei, arXiv:cond-mat/0403409), while its gaps are usually too narrow, and its spin splittings have had only one test against measurement (Sakano et al., arXiv:1205.3005)."}, "notes": ["The bands, and so the gap, were made self-consistent with spin–orbit coupling, with no atom moved.", "The crystal has an inversion, which with time reversal keeps every level twofold, so no band's spins are split.", "Coordinates of k are in the reciprocal axes of the conventional cell.", "The remaining notes are on the crystal's structure and ground state.", "The gap in r²SCAN+rVV10 is typically 20 to 30% too narrow, by our tests."], "values": {"r²SCAN_gap_without_the_coupling_eV": 3.53, "r²SCAN_gap_with_the_coupling_eV": 3.49, "valence_top_at": "near k = (0.32, −0.3, 0.43)", "conduction_bottom_at": "M", "valence_spin_splitting_meV": 0, "valence_spin_splitting_coefficient_α_eV_Å": 0, "conduction_spin_splitting_meV": 0, "conduction_spin_splitting_coefficient_α_eV_Å": 0}, "structure": {"cell": {"a": 5.176, "c": 8.523}, "sites": [["Ba", "1a", 0, 0, 0], ["Pb", "2d", "1/3", "2/3", 0.349], ["B", "2d", "1/3", "2/3", 0.7925], ["O", "6g", 0.0517, 0.4194, 0.7964]], "relaxed_in": "r²SCAN+rVV10", "starting_structure": "a calculated one from the Alexandria database"}, "ground_state": {"method": "r²SCAN+rVV10", "program": "dft", "energy_above_hull_meV_per_atom": 44, "magnetic_order": "none"}, "notes_on_the_results": {"notes": ["Without the coupling, neither edge is a threefold level that lies clear of the other bands, so no split-off energy is given."]}, "run_times": {"this_property": ["r²SCAN single point, 2 runs (11 atoms): 4 s (48 k-points) and 10 s (245 k-points) on 4 vCPUs.", "r²SCAN single point with band energies, 3 runs (11 atoms, 48 k-points): from 5 s (bands at 19 k-points) to 27 s (bands at 74 k-points) on 4 vCPUs, summing to 47 s.", "r²SCAN+SOC single point with band energies (11 atoms, 48 k-points, with a search for the band edges over many further k-points): 12 s on 16 vCPUs (AMD EPYC).", "Together these used 7.3 vCPU-minutes."]}}